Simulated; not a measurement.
{"formula": "Rb3CaNp2O9", "space_group": "P-3m1", "property": "band gap", "method": {"name": "HSE06, without phonons or spin–orbit coupling", "program": "dft", "known_error": "We have no test on such magnets, and in our tests on four magnetic dioxides of actinides HSE06 missed the measured gap by 0.3 eV on average."}, "notes": ["HSE06 with spin–orbit coupling isn't set up here for magnets.", "Spin–orbit coupling, which is left out, splits a partly filled f shell, and may change this gap markedly.", "The remaining notes are on the crystal's structure and ground state.", "A partly filled 5f shell has several states in r²SCAN, and a calculation can end in one that is up to 0.1 eV per atom above the lowest, with another gap and another ranking of the magnetic orders.", "The ground state's moments on neptunium are the spins alone, without the orbital moments that spin–orbit coupling brings. The real moments on neptunium, and their order, may be quite different, or they may vanish.", "r²SCAN can give a metal moments that are too large, or that the real one lacks, and can choose the wrong order."], "caution": "Some of these results are doubtful; see the notes after them.", "values": {"band_gap_eV": 2.29, "gap_type": "indirect", "valence_top_at": "K", "conduction_bottom_at": "A", "least_direct_gap_eV": 2.35, "least_direct_gap_at": "K", "band_gap_with_spin_orbit_eV": null, "sizes_of_the_largest_moments_within_atomic_spheres_μB": {"Np": 0.99}}, "structure": {"cell": {"a": 6.096, "c": 7.481}, "sites": [["Rb", "1a", 0, 0, 0], ["Rb", "2d", "1/3", "2/3", 0.3416], ["Ca", "1b", 0, 0, 0.5], ["Np", "2d", "1/3", "2/3", 0.8364], ["O", "3e", 0.5, 0, 0], ["O", "6i", 0.1805, 0.8195, 0.6864]], "relaxed_in": "r²SCAN", "starting_structure": "a calculated one from the Alexandria database"}, "ground_state": {"method": "r²SCAN", "program": "dft", "energy_above_hull_meV_per_atom": 50, "band_gap_eV": 0.0, "band_gap_with_spin_orbit_eV": 0.0, "magnetic_order": "antiferromagnetic"}, "notes_on_the_results": {"notes": ["HSE06's run for the gap ends with other moments than the ground state's: the net moment per formula unit goes from 0.00 to 1.00 μB.", "The structure was relaxed as a metal's, since r²SCAN leaves it no gap.", "The remaining notes are on the crystal's structure and ground state.", "The ground state's Fermi level lies less than 0.1 eV above a gap of about 0.7 eV, with 1 electron between them for every 15 atoms, and less than 0.1 eV below a gap of about 1.4 eV, with 1 hole between them for every 15 atoms. r²SCAN puts the filled 5f levels of neptunium too high and the empty ones too low, which can close a gap. Such salts are usually insulators, so the real crystal may well have a gap."]}, "run_times": {"this_property": ["HSE06 single point with band energies, 2 runs (15 atoms, 100 k-points, spin-polarised): 13 min (bands at 5 k-points) and 18 min (bands at 4 k-points) on 16 vCPUs (Intel Xeon).", "HSE06 single point with band energies (15 atoms, 100 k-points, bands at 5 k-points, spin-polarised): 3.1 min on 32 vCPUs (Intel Xeon).", "PBEsol+U single point, 2 runs (15 atoms, 18 k-points, spin-polarised): 27 to 31 s each on 4 vCPUs (Intel Xeon).", "PBEsol+U search for the lowest filling of the orbitals (15 atoms, 18 k-points, spin-polarised, light settings): 23 s on 4 vCPUs (Intel Xeon).", "Together these used 9.9 vCPU-hours."]}}